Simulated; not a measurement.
{"series": "on Ge(100)-(2×1), with one H on each dimer atom: a precursor of Al binds at Ge–H and loses Me as CH₄", "what_changes": "the rest of the precursor", "about": "These values are gathered from the members' own records, and the series may have further members that aren't given here. A pair of members is compared in the methods that have both. The methods disagree on it if two put it in opposite orders, each by more than any stated margin, and it's otherwise too close to tell if one is within that margin. Signs are counted likewise. A percentage is null where the mean size is within the margin. Agreement between methods doesn't show that they're right.", "quantities": [{"quantity": "the barrier from the lowest earlier minimum on the surface to the saddle, in eV", "methods_and_checks": [{"for": ["AlMe₂(OiPr) monomer"], "about": "Plane-wave PAW DFT on slabs in the DFT code, with no zero-point terms. A learned potential proposed the structures, r²SCAN+rVV10 converged them, and any other method is a single point on those. This sort of step hasn't been checked against measurements. Where 17 of our saddles' energies from the gas were set against experiments, mostly for small molecules on silicon and metals, r²SCAN+rVV10 was off by 0.38 eV on average (70% of their mean size), and too low in 16. On the same structures the error was 0.30 eV (55%) in rev-vdW-DF2, 0.28 eV (51%) in RPBE. RPBE has no dispersion term, so can put a state that dispersion binds, as it does a large adsorbed molecule, far too high. The methods' agreement is therefore also counted without it."}, {"for": ["AlMe₃ monomer"], "about": "Plane-wave PAW DFT on slabs in the DFT code, with no zero-point terms. A learned potential proposed the structures, r²SCAN+rVV10 converged them, and any other method is a single point on those. This sort of step hasn't been checked against measurements. Where 17 of our saddles' energies from the gas were set against experiments, mostly for small molecules on silicon and metals, r²SCAN+rVV10 was off by 0.38 eV on average (70% of their mean size), and too low in 16. On the same structures the error was 0.30 eV (55%) in rev-vdW-DF2, 0.28 eV (51%) in RPBE. RPBE has no dispersion term, so can put a state that dispersion binds, as it does a large adsorbed molecule, far too high. The methods' agreement is therefore also counted without it. A value “on a cluster” is a hybrid's on the slab, corrected to the named method on a cluster that is cut from it, and so isn't independent of that hybrid's."}], "members": [{"member": "AlMe₂(OiPr) monomer", "r²SCAN+rVV10": 0.94, "HSE06-D3(BJ)": 1.0, "rev-vdW-DF2": 0.89, "RPBE": 0.8, "ωB97M-V": 1.32}, {"member": "AlMe₃ monomer", "r²SCAN+rVV10": 0.78, "CCSD(T) on a cluster": 1.08, "HSE06-D3(BJ)": 0.83, "rev-vdW-DF2": 0.74, "RPBE": 0.69, "ωB97M-V": 1.13}], "agreement": {"margin": 0.03, "all methods but RPBE and CCSD(T) on a cluster": {"on_each_member's_sign": {"agree": 2, "disagree": 0}, "on_each_pair's_order": {"agree": 1, "disagree": 0}}, "all methods": {"on_each_member's_sign": {"agree": 2, "disagree": 0}, "on_each_pair's_order": {"agree": 1, "disagree": 0}}, "HSE06-D3(BJ) against r²SCAN+rVV10": {"on_each_member's_sign": {"agree": 2, "disagree": 0}, "on_each_pair's_order": {"agree": 1, "disagree": 0}, "mean_difference": 0.055, "mean_absolute_difference_as_percent_of_the_mean_size": 6.4, "mean_absolute_difference_in_changes_between_members_as_percent_of_their_mean_size": 6.3}, "rev-vdW-DF2 against r²SCAN+rVV10": {"on_each_member's_sign": {"agree": 2, "disagree": 0}, "on_each_pair's_order": {"agree": 1, "disagree": 0}, "mean_difference": -0.045, "mean_absolute_difference_as_percent_of_the_mean_size": 5.2, "mean_absolute_difference_in_changes_between_members_as_percent_of_their_mean_size": 6.2}, "ωB97M-V against r²SCAN+rVV10": {"on_each_member's_sign": {"agree": 2, "disagree": 0}, "on_each_pair's_order": {"agree": 1, "disagree": 0}, "mean_difference": 0.365, "mean_absolute_difference_as_percent_of_the_mean_size": 42.4, "mean_absolute_difference_in_changes_between_members_as_percent_of_their_mean_size": 18.8}, "RPBE against r²SCAN+rVV10": {"on_each_member's_sign": {"agree": 2, "disagree": 0}, "on_each_pair's_order": {"agree": 1, "disagree": 0}, "mean_difference": -0.115, "mean_absolute_difference_as_percent_of_the_mean_size": 13.4, "mean_absolute_difference_in_changes_between_members_as_percent_of_their_mean_size": 31.2}}}, {"quantity": "the largest rise on the whole way from the reactants to the products, any desorption included, in eV", "methods_and_checks": [{"for": ["AlMe₂(OiPr) monomer"], "about": "Plane-wave PAW DFT on slabs in the DFT code, with no zero-point terms. A learned potential proposed the structures, r²SCAN+rVV10 converged them, and any other method is a single point on those. This sort of step hasn't been checked against measurements. Where 17 of our saddles' energies from the gas were set against experiments, mostly for small molecules on silicon and metals, r²SCAN+rVV10 was off by 0.38 eV on average (70% of their mean size), and too low in 16. On the same structures the error was 0.30 eV (55%) in rev-vdW-DF2, 0.28 eV (51%) in RPBE. RPBE has no dispersion term, so can put a state that dispersion binds, as it does a large adsorbed molecule, far too high. The methods' agreement is therefore also counted without it."}, {"for": ["AlMe₃ monomer"], "about": "Plane-wave PAW DFT on slabs in the DFT code, with no zero-point terms. A learned potential proposed the structures, r²SCAN+rVV10 converged them, and any other method is a single point on those. This sort of step hasn't been checked against measurements. Where 17 of our saddles' energies from the gas were set against experiments, mostly for small molecules on silicon and metals, r²SCAN+rVV10 was off by 0.38 eV on average (70% of their mean size), and too low in 16. On the same structures the error was 0.30 eV (55%) in rev-vdW-DF2, 0.28 eV (51%) in RPBE. RPBE has no dispersion term, so can put a state that dispersion binds, as it does a large adsorbed molecule, far too high. The methods' agreement is therefore also counted without it. A value “on a cluster” is a hybrid's on the slab, corrected to the named method on a cluster that is cut from it, and so isn't independent of that hybrid's."}], "members": [{"member": "AlMe₂(OiPr) monomer", "r²SCAN+rVV10": 0.94, "HSE06-D3(BJ)": 1.0, "rev-vdW-DF2": 0.89, "RPBE": 1.18, "ωB97M-V": 1.32}, {"member": "AlMe₃ monomer", "r²SCAN+rVV10": 0.78, "CCSD(T) on a cluster": 1.08, "HSE06-D3(BJ)": 0.83, "rev-vdW-DF2": 0.74, "RPBE": 0.99, "ωB97M-V": 1.13}], "agreement": {"margin": 0.03, "all methods but RPBE and CCSD(T) on a cluster": {"on_each_member's_sign": {"agree": 2, "disagree": 0}, "on_each_pair's_order": {"agree": 1, "disagree": 0}}, "all methods": {"on_each_member's_sign": {"agree": 2, "disagree": 0}, "on_each_pair's_order": {"agree": 1, "disagree": 0}}, "HSE06-D3(BJ) against r²SCAN+rVV10": {"on_each_member's_sign": {"agree": 2, "disagree": 0}, "on_each_pair's_order": {"agree": 1, "disagree": 0}, "mean_difference": 0.055, "mean_absolute_difference_as_percent_of_the_mean_size": 6.4, "mean_absolute_difference_in_changes_between_members_as_percent_of_their_mean_size": 6.3}, "rev-vdW-DF2 against r²SCAN+rVV10": {"on_each_member's_sign": {"agree": 2, "disagree": 0}, "on_each_pair's_order": {"agree": 1, "disagree": 0}, "mean_difference": -0.045, "mean_absolute_difference_as_percent_of_the_mean_size": 5.2, "mean_absolute_difference_in_changes_between_members_as_percent_of_their_mean_size": 6.2}, "ωB97M-V against r²SCAN+rVV10": {"on_each_member's_sign": {"agree": 2, "disagree": 0}, "on_each_pair's_order": {"agree": 1, "disagree": 0}, "mean_difference": 0.365, "mean_absolute_difference_as_percent_of_the_mean_size": 42.4, "mean_absolute_difference_in_changes_between_members_as_percent_of_their_mean_size": 18.8}, "RPBE against r²SCAN+rVV10": {"on_each_member's_sign": {"agree": 2, "disagree": 0}, "on_each_pair's_order": {"agree": 1, "disagree": 0}, "mean_difference": 0.225, "mean_absolute_difference_as_percent_of_the_mean_size": 26.2, "mean_absolute_difference_in_changes_between_members_as_percent_of_their_mean_size": 18.8}}}, {"quantity": "the saddle's energy from the gas, in eV", "methods_and_checks": [{"for": ["AlMe₂(OiPr) monomer"], "about": "Plane-wave PAW DFT on slabs in the DFT code, with no zero-point terms. A learned potential proposed the structures, r²SCAN+rVV10 converged them, and any other method is a single point on those. This sort of step hasn't been checked against measurements. Where 17 of our saddles' energies from the gas were set against experiments, mostly for small molecules on silicon and metals, r²SCAN+rVV10 was off by 0.38 eV on average (70% of their mean size), and too low in 16. On the same structures the error was 0.30 eV (55%) in rev-vdW-DF2, 0.28 eV (51%) in RPBE. RPBE has no dispersion term, so can put a state that dispersion binds, as it does a large adsorbed molecule, far too high. The methods' agreement is therefore also counted without it."}, {"for": ["AlMe₃ monomer"], "about": "Plane-wave PAW DFT on slabs in the DFT code, with no zero-point terms. A learned potential proposed the structures, r²SCAN+rVV10 converged them, and any other method is a single point on those. This sort of step hasn't been checked against measurements. Where 17 of our saddles' energies from the gas were set against experiments, mostly for small molecules on silicon and metals, r²SCAN+rVV10 was off by 0.38 eV on average (70% of their mean size), and too low in 16. On the same structures the error was 0.30 eV (55%) in rev-vdW-DF2, 0.28 eV (51%) in RPBE. RPBE has no dispersion term, so can put a state that dispersion binds, as it does a large adsorbed molecule, far too high. The methods' agreement is therefore also counted without it. A value “on a cluster” is a hybrid's on the slab, corrected to the named method on a cluster that is cut from it, and so isn't independent of that hybrid's."}], "members": [{"member": "AlMe₂(OiPr) monomer", "r²SCAN+rVV10": 0.32, "HSE06-D3(BJ)": 0.25, "rev-vdW-DF2": 0.35, "RPBE": 1.18, "ωB97M-V": 0.64}, {"member": "AlMe₃ monomer", "r²SCAN+rVV10": 0.2, "CCSD(T) on a cluster": 0.46, "HSE06-D3(BJ)": 0.12, "rev-vdW-DF2": 0.22, "RPBE": 0.99, "ωB97M-V": 0.5}], "agreement": {"margin": 0.03, "all methods but RPBE and CCSD(T) on a cluster": {"on_each_member's_sign": {"agree": 2, "disagree": 0}, "on_each_pair's_order": {"agree": 1, "disagree": 0}}, "all methods": {"on_each_member's_sign": {"agree": 2, "disagree": 0}, "on_each_pair's_order": {"agree": 1, "disagree": 0}}, "HSE06-D3(BJ) against r²SCAN+rVV10": {"on_each_member's_sign": {"agree": 2, "disagree": 0}, "on_each_pair's_order": {"agree": 1, "disagree": 0}, "mean_difference": -0.075, "mean_absolute_difference_as_percent_of_the_mean_size": 28.8, "mean_absolute_difference_in_changes_between_members_as_percent_of_their_mean_size": 8.3}, "rev-vdW-DF2 against r²SCAN+rVV10": {"on_each_member's_sign": {"agree": 2, "disagree": 0}, "on_each_pair's_order": {"agree": 1, "disagree": 0}, "mean_difference": 0.025, "mean_absolute_difference_as_percent_of_the_mean_size": 9.6, "mean_absolute_difference_in_changes_between_members_as_percent_of_their_mean_size": 8.3}, "ωB97M-V against r²SCAN+rVV10": {"on_each_member's_sign": {"agree": 2, "disagree": 0}, "on_each_pair's_order": {"agree": 1, "disagree": 0}, "mean_difference": 0.31, "mean_absolute_difference_as_percent_of_the_mean_size": 119.2, "mean_absolute_difference_in_changes_between_members_as_percent_of_their_mean_size": 16.7}, "RPBE against r²SCAN+rVV10": {"on_each_member's_sign": {"agree": 2, "disagree": 0}, "on_each_pair's_order": {"agree": 1, "disagree": 0}, "mean_difference": 0.825, "mean_absolute_difference_as_percent_of_the_mean_size": 317.3, "mean_absolute_difference_in_changes_between_members_as_percent_of_their_mean_size": 58.3}}}, {"quantity": "the adsorption energy, in eV", "methods_and_checks": [{"for": ["AlMe₂(OiPr) monomer"], "about": "Plane-wave PAW DFT on slabs in the DFT code, with no zero-point terms. A learned potential proposed the structures, r²SCAN+rVV10 converged them, and any other method is a single point on those. This sort of step hasn't been checked against measurements. Where 17 of our saddles' energies from the gas were set against experiments, mostly for small molecules on silicon and metals, r²SCAN+rVV10 was off by 0.38 eV on average (70% of their mean size), and too low in 16. On the same structures the error was 0.30 eV (55%) in rev-vdW-DF2, 0.28 eV (51%) in RPBE. RPBE has no dispersion term, so can put a state that dispersion binds, as it does a large adsorbed molecule, far too high. The methods' agreement is therefore also counted without it."}, {"for": ["AlMe₃ monomer"], "about": "Plane-wave PAW DFT on slabs in the DFT code, with no zero-point terms. A learned potential proposed the structures, r²SCAN+rVV10 converged them, and any other method is a single point on those. This sort of step hasn't been checked against measurements. Where 17 of our saddles' energies from the gas were set against experiments, mostly for small molecules on silicon and metals, r²SCAN+rVV10 was off by 0.38 eV on average (70% of their mean size), and too low in 16. On the same structures the error was 0.30 eV (55%) in rev-vdW-DF2, 0.28 eV (51%) in RPBE. RPBE has no dispersion term, so can put a state that dispersion binds, as it does a large adsorbed molecule, far too high. The methods' agreement is therefore also counted without it. A value “on a cluster” is a hybrid's on the slab, corrected to the named method on a cluster that is cut from it, and so isn't independent of that hybrid's."}], "members": [{"member": "AlMe₂(OiPr) monomer", "r²SCAN+rVV10": -0.62, "HSE06-D3(BJ)": -0.76, "rev-vdW-DF2": -0.54, "RPBE": 0.38, "ωB97M-V": -0.68}, {"member": "AlMe₃ monomer", "r²SCAN+rVV10": -0.58, "CCSD(T) on a cluster": -0.63, "HSE06-D3(BJ)": -0.71, "rev-vdW-DF2": -0.51, "RPBE": 0.29, "ωB97M-V": -0.63}], "agreement": {"margin": 0.03, "all methods but RPBE and CCSD(T) on a cluster": {"on_each_member's_sign": {"agree": 2, "disagree": 0}, "on_each_pair's_order": {"agree": 0, "disagree": 0, "too_close_to_tell": 1}}, "all methods": {"on_each_member's_sign": {"agree": 0, "disagree": 2}, "on_each_pair's_order": {"agree": 0, "disagree": 1}}, "HSE06-D3(BJ) against r²SCAN+rVV10": {"on_each_member's_sign": {"agree": 2, "disagree": 0}, "on_each_pair's_order": {"agree": 1, "disagree": 0}, "mean_difference": -0.135, "mean_absolute_difference_as_percent_of_the_mean_size": 22.5, "mean_absolute_difference_in_changes_between_members_as_percent_of_their_mean_size": 25.0}, "rev-vdW-DF2 against r²SCAN+rVV10": {"on_each_member's_sign": {"agree": 2, "disagree": 0}, "on_each_pair's_order": {"agree": 0, "disagree": 0, "too_close_to_tell": 1}, "mean_difference": 0.075, "mean_absolute_difference_as_percent_of_the_mean_size": 12.5, "mean_absolute_difference_in_changes_between_members_as_percent_of_their_mean_size": 25.0}, "ωB97M-V against r²SCAN+rVV10": {"on_each_member's_sign": {"agree": 2, "disagree": 0}, "on_each_pair's_order": {"agree": 1, "disagree": 0}, "mean_difference": -0.055, "mean_absolute_difference_as_percent_of_the_mean_size": 9.2, "mean_absolute_difference_in_changes_between_members_as_percent_of_their_mean_size": 25.0}, "RPBE against r²SCAN+rVV10": {"on_each_member's_sign": {"agree": 0, "disagree": 2}, "on_each_pair's_order": {"agree": 0, "disagree": 1}, "mean_difference": 0.935, "mean_absolute_difference_as_percent_of_the_mean_size": 155.8, "mean_absolute_difference_in_changes_between_members_as_percent_of_their_mean_size": 325.0}}}, {"quantity": "the reaction energy, in eV", "methods_and_checks": [{"for": ["AlMe₂(OiPr) monomer"], "about": "Plane-wave PAW DFT on slabs in the DFT code, with no zero-point terms. A learned potential proposed the structures, r²SCAN+rVV10 converged them, and any other method is a single point on those. This sort of step hasn't been checked against measurements. Where 17 of our saddles' energies from the gas were set against experiments, mostly for small molecules on silicon and metals, r²SCAN+rVV10 was off by 0.38 eV on average (70% of their mean size), and too low in 16. On the same structures the error was 0.30 eV (55%) in rev-vdW-DF2, 0.28 eV (51%) in RPBE. RPBE has no dispersion term, so can put a state that dispersion binds, as it does a large adsorbed molecule, far too high. The methods' agreement is therefore also counted without it."}, {"for": ["AlMe₃ monomer"], "about": "Plane-wave PAW DFT on slabs in the DFT code, with no zero-point terms. A learned potential proposed the structures, r²SCAN+rVV10 converged them, and any other method is a single point on those. This sort of step hasn't been checked against measurements. Where 17 of our saddles' energies from the gas were set against experiments, mostly for small molecules on silicon and metals, r²SCAN+rVV10 was off by 0.38 eV on average (70% of their mean size), and too low in 16. On the same structures the error was 0.30 eV (55%) in rev-vdW-DF2, 0.28 eV (51%) in RPBE. RPBE has no dispersion term, so can put a state that dispersion binds, as it does a large adsorbed molecule, far too high. The methods' agreement is therefore also counted without it. A value “on a cluster” is a hybrid's on the slab, corrected to the named method on a cluster that is cut from it, and so isn't independent of that hybrid's."}], "members": [{"member": "AlMe₂(OiPr) monomer", "r²SCAN+rVV10": -1.02, "HSE06-D3(BJ)": -1.19, "rev-vdW-DF2": -1.03, "RPBE": -0.57, "ωB97M-V": -0.99}, {"member": "AlMe₃ monomer", "r²SCAN+rVV10": -0.94, "CCSD(T) on a cluster": -0.97, "HSE06-D3(BJ)": -1.09, "rev-vdW-DF2": -0.97, "RPBE": -0.67, "ωB97M-V": -0.88}], "agreement": {"margin": 0.03, "all methods but RPBE and CCSD(T) on a cluster": {"on_each_member's_sign": {"agree": 2, "disagree": 0}, "on_each_pair's_order": {"agree": 1, "disagree": 0}}, "all methods": {"on_each_member's_sign": {"agree": 2, "disagree": 0}, "on_each_pair's_order": {"agree": 0, "disagree": 1}}, "HSE06-D3(BJ) against r²SCAN+rVV10": {"on_each_member's_sign": {"agree": 2, "disagree": 0}, "on_each_pair's_order": {"agree": 1, "disagree": 0}, "mean_difference": -0.16, "mean_absolute_difference_as_percent_of_the_mean_size": 16.3, "mean_absolute_difference_in_changes_between_members_as_percent_of_their_mean_size": 25.0}, "rev-vdW-DF2 against r²SCAN+rVV10": {"on_each_member's_sign": {"agree": 2, "disagree": 0}, "on_each_pair's_order": {"agree": 1, "disagree": 0}, "mean_difference": -0.02, "mean_absolute_difference_as_percent_of_the_mean_size": 2.0, "mean_absolute_difference_in_changes_between_members_as_percent_of_their_mean_size": 25.0}, "ωB97M-V against r²SCAN+rVV10": {"on_each_member's_sign": {"agree": 2, "disagree": 0}, "on_each_pair's_order": {"agree": 1, "disagree": 0}, "mean_difference": 0.045, "mean_absolute_difference_as_percent_of_the_mean_size": 4.6, "mean_absolute_difference_in_changes_between_members_as_percent_of_their_mean_size": 37.5}, "RPBE against r²SCAN+rVV10": {"on_each_member's_sign": {"agree": 2, "disagree": 0}, "on_each_pair's_order": {"agree": 0, "disagree": 1}, "mean_difference": 0.36, "mean_absolute_difference_as_percent_of_the_mean_size": 36.7, "mean_absolute_difference_in_changes_between_members_as_percent_of_their_mean_size": 225.0}}}]}